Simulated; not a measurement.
{"formula": "CaGa2O4", "space_group": "P2_1/c", "property": "point defect", "of": {"defect": "Ga vacancy", "site": ["Ga", "4e", 0.3011, 0.0951, 0.8907]}, "method": {"name": "HSE06 supercell at one k-point, with the atoms held where r²SCAN left them after a search in PBEsol, and corrected for its size", "program": "VASP 6.6.1, with our DFT code for the band gap and the permittivities, and pydefect 0.10.1 for the correction", "known_error": "This sort of defect wasn't checked systematically, but donors' levels deeper than 0.1 eV were 0.3 eV from measured ones on average, and anion vacancies' 0.5 eV."}, "notes": ["At a charge of −1 or above, the vacancy's holes can bond the anions around it in many ways. So further starting structures brought those anions together, or moved one towards the empty site. The most promising new structures, if any, were also relaxed in r²SCAN, and count where it finds them clearly lower. A still lower one isn't ruled out.", "Only the nearest neighbours are listed, so longer bonds may be left out.", "The remaining notes are on the crystal's structure and ground state.", "The gap in r²SCAN is typically 20 to 30% too narrow, by our tests."], "caution": "Some of these results are doubtful; see the notes after them.", "values": {"host_band_gap_eV": 4.88, "stable_charges": [3, 1, -1, -3], "transition_levels": [{"charges": "+3/+1", "above_valence_band_eV": 1.5, "below_conduction_band_eV": 3.39}, {"charges": "+1/-1", "above_valence_band_eV": 1.9, "below_conduction_band_eV": 2.98}, {"charges": "-1/-3", "above_valence_band_eV": 2.94, "below_conduction_band_eV": 1.94}]}, "structure": {"cell": {"a": 7.967, "b": 8.807, "c": 10.588, "beta": 94.86}, "sites": [["Ca", "4e", -0.0009, 0.2127, 0.1297], ["Ca", "4e", 0.4615, 0.236, 0.1468], ["Ga", "4e", 0.1749, 0.554, 0.1392], ["Ga", "4e", 0.2356, 0.059, 0.3698], ["Ga", "4e", 0.2898, 0.6096, 0.6177], ["Ga", "4e", 0.3011, 0.0951, 0.8907], ["O", "4e", 0.029, 0.5285, 0.825], ["O", "4e", 0.1362, 0.7426, 0.0702], ["O", "4e", 0.2085, 0.0703, 0.044], ["O", "4e", 0.2317, 0.2454, 0.2856], ["O", "4e", 0.2753, 0.0848, 0.5411], ["O", "4e", 0.2752, 0.587, 0.303], ["O", "4e", 0.3723, 0.5633, 0.7819], ["O", "4e", 0.4871, 0.6639, 0.5525]], "relaxed_in": "r²SCAN", "starting_structure": "a measured one from the Crystallography Open Database"}, "ground_state": {"method": "r²SCAN", "program": "our DFT code", "energy_above_hull_meV_per_atom": 1, "magnetic_order": "none"}, "notes_on_the_results": {"notes": ["Charges from +3 to −3 were calculated, in a supercell of 112 atoms whose images lie 11.9 Å apart. There, at one mean-value k-point, away from Γ, VASP relaxed 55 defect structures with PBEsol, and then, with r²SCAN, the best at each charge that the defect held. A relaxation stops, often at its first step in the second functional, once it is predicted to gain under 4 meV more in the first or 8 meV in the second, and that gain is counted. One that runs out of steps may have up to 50 meV left. The size correction (after Kumagai and Oba) uses a static permittivity of 9.2 to 11.5 by axis. Of three sites it is on the one that is lowest at a charge of −3, by 0.57 and 1.02 eV in PBEsol. Its other charges were started only there, and on another site its levels may differ. Of the four sites that Ga has, only three were calculated.", "VASP then ran HSE06 on seven of the defect's structures and on the perfect cell, with the atoms held. Those are the states that were stable in r²SCAN or might become so, and the hybrid hasn't tested any other charge. The valence-band top is the perfect cell's highest level, moved by r²SCAN's step from its k-point to the true top, and the gap of 4.9 eV is HSE06's by our DFT code.", "As the Fermi level rises through the gap, the defect's charge goes from +3 to +1, then −1, then −3. (+3/+1) lies 1.50 eV above the valence-band top and 3.39 eV below the conduction-band bottom. It takes more than one electron at once (negative U), and there the charge +2 lies 0.42 eV higher. (+1/−1) lies 1.90 eV above the valence-band top and 2.98 eV below the conduction-band bottom. It takes more than one electron at once (negative U), and there the charge 0 lies 0.18 eV higher. (−1/−3) lies 2.94 eV above the valence-band top and 1.94 eV below the conduction-band bottom. It takes more than one electron at once (negative U), and there the charge −2 lies 0.31 eV higher.", "Counting from the valence-band top, the study from r²SCAN's energies, in the same gap, has (+3/+1) at 1.33 eV; (+1/−1) at 1.84 eV; (−1/−3) at 2.79 eV.", "At a charge of −3, one O atom nearby moves 1.2 Å away from the site, and then has 2 Ga at 1.86 to 2.16 Å and 2 Ca at 2.35 to 2.60 Å, while one other O atom moves 1.0 Å away from the site. At a charge of −1, one O atom nearby moves 1.1 Å, and then has 1 O at 1.48 Å, while 3 other O atoms move 0.6 to 1.0 Å. At a charge of +1, one O atom nearby moves 1.3 Å towards the site, and then has 2 O at 1.43 to 1.51 Å, while one other O atom moves 1.0 Å away from the site. At a charge of +3, one O atom nearby moves 2.0 Å, into the empty site, and then has 2 O at 1.39 to 1.47 Å, while one other O atom moves 1.9 Å, and 4 atoms have between them formed 3 O–O bonds of 1.39 to 1.47 Å.", "At a charge of +2, HSE06 leaves a force of 1.7 eV/Å, net of any in the perfect cell, on an atom of a localised state that misses being stable by 0.42 eV, so that state might gain up to some tenths of an eV by relaxing.", "In the study in r²SCAN, the last hole at a charge of +3 is bound hardly more deeply, if at all, than one that traps itself in the perfect crystal, which gains 1.22 eV with its self-interaction avoided. So it may belong or pass to the host, and that charge may not be stable. HSE06 often makes so wide a gap too narrow, by a few tenths of an eV or, in the widest, by over 2 eV, so levels may lie further from one edge or both than is given, and one just inside the true gap may be missed.", "Another form of this crystal is 3 meV per atom lower, so this one may be unstable to a distortion that this supercell can't hold."]}, "run_times": {"this_property": ["Our DFT code, r²SCAN single point (56 atoms, 18 k-points): 14 s on 16 vCPUs (AMD EPYC).", "Our DFT code, HSE06 single point (56 atoms, 8 k-points): 2.6 min on 32 vCPUs (AMD EPYC).", "Our DFT code, r²SCAN single point with band energies (56 atoms, 36 k-points, bands at 4 k-points): 22 s on 16 vCPUs (AMD EPYC).", "Our DFT code, r²SCAN DFPT Γ-point phonons, permittivity and Born charges with their ground state (56 atoms, 18 k-points, further k-points of its own for the field's response): 12 min on 16 vCPUs (AMD EPYC).", "pydefect, finite-size charge corrections, 66 runs: 2 to 3 s each on 4 vCPUs, summing to 2.5 min.", "Its runs, timed or not, include those on the perfect crystal, and the semilocal search for the defect's structures."]}}